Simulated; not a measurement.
{"formula": "Nd2Cu2O5", "space_group": "Pbam", "property": "lattice thermal conductivity", "of": {"temperature_K": 300}, "method": {"name": "the phonons' Boltzmann equation with three-phonon, four-phonon and isotope scattering but none by spins, and wave-like tunnelling between branches, on forces from r²SCAN", "program": "Our DFT code, phono3py 4.13 and FourPhonon 1.3, with our own scripts for the force constants", "known_error": "In our test of r²SCAN near 300 K on 7 crystals with such strongly damped phonons, it was typically a factor of 1.4 from the measured value, and mostly too low. None of those was a metal or a magnet, or held hydrogen."}, "notes": ["The conductivity is a mean over directions, for the perfect lattice as it is at 0 K, whether or not that survives to this temperature.", "The force constants were fitted to the forces in 40 randomly displaced supercells, with Born charges found by perturbation theory in our DFT code with PBEsol+U, on the crystal as relaxed in that, with a U of 7 eV on Cu.", "The forces are those of the antiferromagnetic state that was calculated, at 0 K. Heat that the spins carry is left out, and so is their scattering of phonons. That scattering would lower the lattice's part, above all where the spins are disordered. In our test at 300 K, MnF₂, MnO and MnTe, and NiO and Fe₂O₃ with a U, came out at 0.7 to 1.4 times their measured conductivities, but Cr₂O₃ at 3.4 times.", "The strongest bonds set the cubic forces' share, which says little of a loosely held atom.", "The carriers' medians are weighted by the heat that each mode carries, and that of the free path needn't be the product of the other two. These medians follow whichever modes still carry the heat, so more scattering can raise them.", "Branches are counted from the lowest at each wavevector.", "The phonons' mesh has 385 wavevectors, and a listed mode's share of the heat is that of all its equivalent wavevectors together. The modes nearest Γ also stand for the longer waves that the mesh misses, so their shares, and those of the lowest frequencies, depend on the mesh.", "Tunnelling between branches is in the conductivity, and is left out of the shares of the heat and of the medians.", "The 4f levels of Nd, which scatter phonons and hold heat in a real crystal, are left out.", "An element's sites are numbered in the order in which the structure lists them.", "The heat capacity and the diffusivity too are the vibrations' alone.", "Wavevectors q are in the reciprocal axes of the conventional cell.", "Our tests of these vibrations against measurement had no crystal with a partly filled 4f shell in the core.", "The remaining notes are on the crystal's structure and ground state.", "Nd is calculated as trivalent, with its 4f electrons held in the core, so their moment and levels are left out. Its PAW file is pslibrary's, regenerated with an added f projector that was set by agreement with VASP.", "r²SCAN can choose the wrong magnetic order, or give one to a crystal that really has none."], "caution": "Some of these results are doubtful; see the notes after them.", "values": {"conductivity_W_per_m_K": 2.7, "conductivity_by_axis_W_per_m_K": {"a": 2.3, "b": 2.1, "c": 3.6}, "isotopically_pure_conductivity_W_per_m_K": 2.7, "conductivity_in_100_nm_grains_W_per_m_K": 2.3, "conductivity_by_axis_within_one_100_nm_grain_W_per_m_K": {"a": 1.9, "b": 1.8, "c": 3.2}, "frequency_below_which_heat_is_carried_in_100_nm_grains_cm-1": {"50%": 78, "90%": 314}, "percent_of_heat_by_the_lowest_three_branches_in_100_nm_grains": 48, "lattice_thermal_diffusivity_mm2_per_s": 0.94, "isochoric_heat_capacity_MJ_per_m3_K": 2.88, "heat_carriers": {"median_free_path_nm": 7.0, "median_speed_km_per_s": 2.5, "median_lifetime_ps": 2.8, "percent_of_heat_capacity_that_carries_half_the_heat": 1.3}, "frequency_below_which_heat_is_carried_cm-1": {"50%": 63, "90%": 290}, "percent_of_heat_by_frequency_cm-1": {"0 to 50": 38, "50 to 100": 28, "100 to 150": 9, "150 to 200": 7, "200 to 250": 6, "250 to 300": 4, "300 to 350": 3, "350 to 400": 1, "400 to 450": 1, "over 450": 4}, "percent_of_heat_by_branch": {"1": 20, "2": 21, "3": 15, "4": 4, "5": 3, "6": 3, "7 to 54": 34}, "modes_that_carry_the_most_heat": [{"branch": 3, "at": "q = (1/7, 0, 0)", "equivalent_wavevectors": 2, "frequency_cm-1": 37, "speed_km_per_s": 4.1, "lifetime_ps": 19, "percent_of_heat": 3.0}, {"branch": 2, "at": "q = (0, 0, 1/11)", "equivalent_wavevectors": 2, "frequency_cm-1": 26, "speed_km_per_s": 3.2, "lifetime_ps": 29, "percent_of_heat": 2.6}, {"branch": 1, "at": "q = (0, 0, 1/11)", "equivalent_wavevectors": 2, "frequency_cm-1": 23, "speed_km_per_s": 2.9, "lifetime_ps": 32, "percent_of_heat": 2.4}, {"branch": 2, "at": "q = (1/7, 0, 0)", "equivalent_wavevectors": 2, "frequency_cm-1": 27, "speed_km_per_s": 3.1, "lifetime_ps": 25, "percent_of_heat": 2.4}, {"branch": 2, "at": "q = (0, 1/5, 0)", "equivalent_wavevectors": 2, "frequency_cm-1": 21, "speed_km_per_s": 3.1, "lifetime_ps": 35, "percent_of_heat": 2.4}, {"branch": 1, "at": "q = (0, 1/5, 0)", "equivalent_wavevectors": 2, "frequency_cm-1": 19, "speed_km_per_s": 2.8, "lifetime_ps": 43, "percent_of_heat": 2.3}, {"branch": 3, "at": "q = (1/7, 1/5, 0)", "equivalent_wavevectors": 4, "frequency_cm-1": 57, "speed_km_per_s": 5.0, "lifetime_ps": 6.0, "percent_of_heat": 2.2}, {"branch": 1, "at": "q = (0, 1/5, 1/11)", "equivalent_wavevectors": 4, "frequency_cm-1": 33, "speed_km_per_s": 3.1, "lifetime_ps": 16, "percent_of_heat": 2.2}], "heat_capacity_weighted_anharmonic_linewidth_percent_of_frequency": 4.5, "cubic_forces_at_classical_thermal_displacements_percent_of_harmonic": 16, "four_phonon_percent_of_heat_carrying_phonons_scattering": 8, "tunnelling_percent_of_conductivity": 20}, "structure": {"cell": {"a": 5.666, "b": 10.08, "c": 3.769}, "sites": [["Nd", "4g", 0.1505, 0.1491, 0], ["Cu", "4h", 0.1902, 0.4053, 0.5], ["O", "2b", 0, 0, 0.5], ["O", "4g", 0.2231, 0.3998, 0], ["O", "4h", 0.0857, 0.7067, 0.5]], "relaxed_in": "r²SCAN", "starting_structure": "a measured one from the Crystallography Open Database"}, "ground_state": {"method": "r²SCAN", "program": "our DFT code", "energy_above_hull_meV_per_atom": 31, "magnetic_order_without_4f_moments": "antiferromagnetic"}, "notes_on_the_results": {"notes": ["The conductivity would be 7% higher without four-phonon scattering, and unchanged in the relaxation-time approximation.", "Our own correction for the longest sound waves, which phono3py's mesh samples poorly, gives 11% of the conductivity.", "The grains' walls are taken to scatter every phonon. The conductivity in grains includes 0.53 W/(m K) of tunnelling, which was calculated again with the walls' scattering added to the modes' widths. The values by axis within one grain include tunnelling.", "Tunnelling isn't calculated again for the mean values without four-phonon scattering and with one isotope of each element, but is held at 0.53 W/(m K).", "By the fitted force constants, the lowest optical mode at Γ is 66 cm⁻¹, moving the atoms mostly along c, with 85% of its kinetic energy on Nd; and the lowest mode of the waves that double the cell, at q = (1/2, 0, 1/2), is 40 cm⁻¹, with 74% of its kinetic energy on Nd and 25% on O (16% on O2). Under 40 cm⁻¹ the fit can be off by tens of cm⁻¹, and can hide a weak instability. A mode can be low because its atoms are heavy, so these shares needn't show which atom is held most loosely.", "At 300 K its phonons are strongly damped. Heat then also shifts their frequencies, which is left out, and can change the value by a third or more.", "A separate calculation of its harmonic spectrum, by frozen waves, found no imaginary mode at its own wavevectors.", "The remaining notes are on the crystal's structure and ground state.", "Another structure of this formula, one from Alexandria in space group C2/m, lies 5 meV per atom below the crystal.", "Without a U, the gap in r²SCAN of a compound with moments on an open d shell can be several times too narrow."]}, "run_times": {"this_property": ["Drawing of randomly displaced supercells: 3 s on 4 vCPUs (AMD EPYC).", "Our DFT code, r²SCAN single point, 44 runs (spin-polarised): from 49 s (108 atoms, 6 k-points) to 4.4 min (180 atoms, 9 k-points) on 16 vCPUs, summing to 81 min.", "Our DFT code, PBEsol+U single point, 2 runs (36 atoms, 24 k-points, spin-polarised): 42 to 52 s each on 4 vCPUs (AMD EPYC).", "Our DFT code, PBEsol+U single point (36 atoms, 90 k-points, spin-polarised): 34 s on 16 vCPUs (AMD EPYC).", "Our DFT code, PBEsol+U search for the lowest filling of the orbitals (36 atoms, 8 k-points, spin-polarised, light settings): 24 s on 4 vCPUs (AMD EPYC).", "Our DFT code, PBEsol+U relaxation (36 atoms, 24 k-points, spin-polarised, 8 steps): 1.9 min on 16 vCPUs (AMD EPYC).", "Our DFT code, PBEsol+U single point with band energies, 3 runs (36 atoms, 90 k-points, spin-polarised): from 36 s (bands at 24 k-points) to 63 s (bands at 57 k-points) on 16 vCPUs (AMD EPYC), summing to 2.4 min.", "Our DFT code, PBEsol+U DFPT permittivity and Born charges with their ground state (36 atoms, 48 k-points, 192-point k-mesh for the field's response in a reduced basis, spin-polarised): 9.2 min on 32 vCPUs (AMD EPYC).", "phono3py and FourPhonon, phonon Boltzmann transport with three-phonon scattering and randomly sampled four-phonon processes, after a fit of force constants to given forces (18 atoms, 385 three-phonon q-points): 5.0 min on 16 vCPUs (AMD EPYC).", "Together these used 29 vCPU-hours."]}}